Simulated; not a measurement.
{"formula": "Sc2VIr5B2", "space_group": "P4/mbm", "property": "surface energy and work function", "of": {"face": "(1 1 0)", "terminations": ["2 V, with ScIr2 at 0.98 Å beneath it as cut", "ScIr2, with B at 0.71 Å beneath it as cut"]}, "method": {"name": "r²SCAN on a slab", "program": "dft", "known_error": "In our r²SCAN tests on four faces of Fe and Ni, work functions were 0.25 to 1.0 eV too low, and Fe's mean surface energy matched measurement; other magnets' are untested."}, "notes": ["Those differ slightly, which adds to the error of any difference between the runs, and can by itself fail a check.", "The slab was started in the crystal's magnetic order, and no other was tried at the face.", "The surface stress is rough: in our test on one face of a metal, it went from 0.8 to 1.9 N/m with the mesh and the thickness.", "The moments are sizes, for each element's outermost atoms, however deep those lie. Each is within a sphere whose radius is about 0.4 of its atom's shortest bond, so a change in that bond at the face changes the value by that alone.", "The slab's two sides differ, so its energy and stress are their means, and any pair of numbers is in the order of the terminations.", "The slab is bare and stoichiometric. A learned potential (PET-OMat) chose its cut and starting positions, from which r²SCAN relaxed it, with its middle held. A reconstruction may have been missed, and no other thickness was tried.", "The values leave out spin–orbit coupling.", "The remaining notes are on the crystal's structure and ground state.", "r²SCAN can give a metal moments that are too large, or that the real one lacks, and can choose the wrong order."], "structure": {"cell": {"a": 9.37, "c": 3.065}, "sites": [["Sc", "4g", 0.1765, 0.6765, 0], ["V", "2a", 0, 0, 0], ["Ir", "2c", 0, 0.5, 0.5], ["Ir", "8j", 0.0706, 0.2184, 0.5], ["B", "4g", 0.3775, 0.8775, 0]], "relaxed_in": "r²SCAN", "starting_structure": "a measured one from the Crystallography Open Database", "slab": {"atoms": 40, "thickness_A": 13.3, "surface_cell": {"a": 3.06, "b": 13.25, "gamma": 90.0}}}, "values": {"mean_surface_energy_J_per_m2": 2.64, "work_function_eV": [3.91, 4.51], "mean_tensile_surface_stress_averaged_over_directions_N_per_m": 4.8, "outer_atoms_move_out_from_slab_middle_A": [{"V": 0.02}, {"Sc": -0.11, "Ir": -0.21}], "moment_within_spheres_of_topmost_atoms_μB": [{"V": 2.01}, {"V": 1.02}], "their_moment_within_spheres_in_the_crystal_μB": [{"V": 1.17}, {"V": 1.17}]}, "ground_state": {"method": "r²SCAN", "program": "dft", "energy_above_hull_meV_per_atom": 19, "magnetic_order": "antiferromagnetic"}, "notes_on_the_results": {"notes": ["The cut breaks 19.7 Sc–Ir (2.85 Å), 19.7 V–Ir (2.64 Å), 9.8 Ir–Ir (3.04 Å), 9.8 Sc–V (3.45 Å) and 4.9 Sc–B (2.66 Å) bonds per nm², for the two new faces together.", "Another cut of this face gives 2.58 J/m²."]}, "run_times": {"this_property": ["The learned potential PET-OMat, first guess at the structure, which DFT may not use (20 atoms): 10 s on 4 vCPUs (AMD EPYC).", "The learned potential PET-OMat, screening and relaxations of candidate slabs, 4 runs: from 62 s (at most 111 atoms, 2 faces) to 2.1 min (at most 96 atoms, 1 face) on 16 vCPUs, summing to 6.3 min.", "r²SCAN relaxation in a fixed cell, 2 runs (100 atoms, 12 k-points, spin-polarised, cell with vacuum, 7 steps): 19 to 29 s each on one H100 GPU.", "r²SCAN single point (100 atoms, 30 k-points, spin-polarised, cell with vacuum): 2.7 min on one H100 GPU.", "r²SCAN single point (20 atoms, 930 k-points, spin-polarised): 8 s on one H100 GPU.", "r²SCAN single point (100 atoms, 30 k-points, spin-polarised, cell with vacuum): 8.7 min on 32 vCPUs (Intel Xeon).", "r²SCAN single point (20 atoms, 756 k-points, spin-polarised): 1.7 min on 16 vCPUs (Intel Xeon 6975P-C).", "r²SCAN relaxation in a fixed cell, 3 runs (40 atoms, spin-polarised, cell with vacuum): from 1.8 min (36 k-points, 7 steps) to 13 min (48 k-points, 6 steps) on 16 vCPUs, summing to 18 min.", "r²SCAN single point, 6 runs (spin-polarised): from 31 s (20 atoms, 900 k-points) to 13 min (80 atoms, 54 k-points, cell with vacuum) on 16 vCPUs, summing to 29 min.", "r²SCAN relaxation in a fixed cell (80 atoms, 24 k-points, spin-polarised, cell with vacuum, 7 steps): 2.9 h on 16 vCPUs (Intel Xeon).", "Together these used 66 vCPU-hours and 3.6 min of an H100.", "These runs were for 6 cuts of its faces together."]}}